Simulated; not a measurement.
{"formula": "Ba3SrNi2", "space_group": "C2/m", "property": "plasma frequency and Fermi velocity", "method": {"name": "r²SCAN+rVV10", "program": "The DFT code and BoltzTraP2 26.3.1", "known_error": "In our tests on 28 metals, its plasma frequencies missed the measured ones by 13% in the median and were mostly too high, most of all in the magnets Fe and FeSn, at 1.7 and 2.6 times the measured."}, "notes": ["BoltzTraP2 interpolated the bands from 2472 irreducible k-points. The sums over the Fermi surface are at 300 K, without spin–orbit coupling. The plasma frequency is Drude's, unscreened. All electrons are taken to have one mean free path λ, which isn't calculated. Correlations that make electrons heavier are left out.", "These are the figures of the magnetic order that is given, and can change much with that order.", "The remaining notes are on the crystal's structure and ground state.", "r²SCAN+rVV10 can give a metal moments that are too large, or that the real one lacks, and can choose the wrong order."], "values": {"plasma_frequency_eV": 1.38, "rms_fermi_velocity_1e5_m_per_s": 2.18, "resistivity_times_mean_free_path_1e-16_ohm_m2": 62.6, "lowest_plasma_frequency_eV": 1.13, "highest_plasma_frequency_eV": 1.52, "resistivity_times_mean_free_path_along_best_axis_1e-16_ohm_m2": 47.7, "resistivity_times_mean_free_path_along_worst_axis_1e-16_ohm_m2": 88.2, "spin_polarisation_of_current_percent": 5}, "structure": {"cell": {"a": 19.495, "b": 4.276, "c": 14.713, "beta": 125.45}, "sites": [["Ba", "4i", 0.0937, 0, 0.4537], ["Ba", "4i", 0.0906, 0, 0.9551], ["Ba", "4i", 0.3362, 0, 0.2274], ["Sr", "4i", 0.3368, 0, 0.7233], ["Ni", "4i", 0.2542, 0, 0.4758], ["Ni", "4i", 0.2571, 0, 0.9796]], "relaxed_in": "r²SCAN+rVV10", "starting_structure": "a calculated one from the Alexandria database"}, "ground_state": {"method": "r²SCAN+rVV10", "program": "dft", "energy_above_hull_meV_per_atom": 49, "magnetic_order": "ferrimagnetic"}, "notes_on_the_results": {"notes": ["The plasma frequency is 1.52 eV along b, 1.45 at 7° from the normal to the ab plane and 1.13 at 7° from a, with a root mean square of 1.38.", "The resistivity times λ is 47.7 × 10⁻¹⁶ Ω m² along b, 64.1 normal to the ab plane and 88.2 along a, with a harmonic mean of 62.6.", "The mean plasma frequency is 1.00 eV for the spin of the positive moments and 0.95 eV for the spin of the negative moments, which add in squares. In these sums the two spins have 0.32 and 0.32 states per eV and atom, with root-mean-square velocities of 2.24 and 2.11 × 10⁵ m/s. With one relaxation time, the current's spin polarisation is 5%, in favour of the spin of the positive moments.", "The remaining notes are on the crystal's structure and ground state.", "Its opposed Ni moments are equal, as in an antiferromagnet, and it counts as ferrimagnetic only because no symmetry relates their sites."]}, "run_times": {"this_property": ["r²SCAN+rVV10 single point with band energies, 13 runs (12 atoms, 225 k-points, spin-polarised): from 79 s (bands at 60 k-points) to 2.2 min (bands at 618 k-points) on 16 vCPUs (AMD EPYC), summing to 25 min.", "BoltzTraP2, band interpolation and Boltzmann transport, 5 runs (12 atoms, 16 bands): from 4 s (60 irreducible k-points) to 34 s (2,472 irreducible k-points) on 4 vCPUs (AMD EPYC), summing to 54 s.", "Together these used 6.9 vCPU-hours."]}}